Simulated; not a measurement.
{"formula": "K2PdAs2Se6", "space_group": "P-3", "property": "electric field gradients and quadrupole couplings", "method": {"name": "r²SCAN+rVV10", "program": "dft", "known_error": "In our tests on 74 crystals, 83 quadrupole couplings of various elements lay typically 10% from the measured ones, and within 25% four times in five, though small ones can be far off."}, "notes": ["The gradients are for atoms at rest. Vzz is the tensor's principal value of largest size. A coupling is the size of eQVzz/h, for the isotope's tabulated quadrupole moment Q (Stone, IAEA, INDC(NDS)-0833, 2021)."], "caution": "The crystal's structure or ground state is in some doubt; see the notes after the results.", "values": {"sites": {"K": {"Vzz_1e21_V_per_m2": -0.63, "asymmetry": 0.0, "isotope": "39K", "quadrupole_coupling_size_MHz": 0.926, "highest_NQR_line_MHz": 0.463}, "Pd": {"Vzz_1e21_V_per_m2": null}, "As": {"Vzz_1e21_V_per_m2": -16.3, "asymmetry": 0.0, "Vzz_axis": "along c", "isotope": "75As", "quadrupole_coupling_size_MHz": 122, "highest_NQR_line_MHz": 61.2}, "Se": {"Vzz_1e21_V_per_m2": -36.9, "asymmetry": 0.69}}}, "structure": {"cell": {"a": 6.824, "c": 7.288}, "sites": [["K", "2d", "1/3", "2/3", 0.4109], ["Pd", "1a", 0, 0, 0], ["As", "2d", "1/3", "2/3", 0.9574], ["Se", "6g", 0.0988, 0.3269, 0.7857]], "relaxed_in": "r²SCAN+rVV10", "starting_structure": "a calculated one, made by putting other elements into a structure from the Materials Project or the Crystallography Open Database and relaxing it with the learned potential PET-OMat"}, "ground_state": {"method": "r²SCAN+rVV10", "program": "dft", "energy_above_hull_meV_per_atom": 23, "magnetic_order": "none"}, "notes_on_the_results": {"notes": ["In 10²¹ V/m², Vzz comes out as +2.32 (asymmetry 0.00) at Pd. That isn't given as a value, since it's what is left of large parts that cancel, on which our codes have disagreed.", "By Löwdin's projections, As's p orbital along the axis of Vzz holds 1.17 electrons, and the two across it 0.87 each on average. These counts move charge from anions to cations, so they compare only between sites with like neighbours, and to about 0.03 electron. In our tests such counts followed large changes of a gradient, but not always those of about 10%.", "The remaining notes are on the crystal's structure and ground state.", "In r²SCAN+rVV10, a gap as narrow as this crystal's is often half the real one, or less."]}, "run_times": {"this_property": ["r²SCAN+rVV10 single point with electric field gradients (11 atoms, 150 k-points): 29 s on 4 vCPUs (Intel Xeon).", "r²SCAN+rVV10 single point (11 atoms, 150 k-points): 41 s on 4 vCPUs (Intel Xeon).", "Together these used 4.7 vCPU-minutes."]}}